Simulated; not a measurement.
{"molecule": "S(OMe)2", "what": "The cross section and rate for the ionisation of dimethoxosulfur by electrons, with its polarisability, in the gas", "formula": "C2H6O2S", "ligands": {"OMe": "methoxo"}, "about": "Each species is calculated as one molecule in vacuum, in its lowest form found. Molecules are chosen to fill series, and some have never been made.", "series": ["The ions of M(OMe)2, in the gas", "The ions of SX2, in the gas", "The ions of SH₂₋ₙ(OMe)ₙ, in the gas"], "method": {"structure": "The lowest form found of the neutral, a singlet, from starts that the learned potential OrbMol-v2 proposed. It was relaxed in ωB97X-D3(BJ), in PySCF.", "cross_section": "The binary-encounter-Bethe (BEB) model of Kim and Rudd (Phys. Rev. A 50, 3954), a formula with no fitted constant, on the binding and kinetic energies of Hartree–Fock orbitals from PySCF 2.15.1. Those are in def2-TZVP. The level with the largest share (95%) of the orbital that ωB97X-D3(BJ)'s ion lacks is moved to ωB97M-V's vertical ionisation energy, as is any that lies above that, and the others keep Hartree–Fock's energies, which are often too deep. The rates depend strongly on those levels, so they're rougher than the peak. It's the total over all the ions that a collision gives, but leaves out excitation followed by autoionisation. Orbitals of like energies are listed together. Atoms beyond Ne have that basis uncontracted, and SBKJC core potentials, after Huo and Kim (Chem. Phys. Lett. 319, 576). Ionisation from those cores is left out.", "on_G₀W₀'s_levels": "The same sum, on ωB97X-D3(BJ)'s orbitals in that basis, with their binding energies from PySCF's G₀W₀ (density-fitted, by analytic continuation), and with no level moved. Each estimates a band of the photoelectron spectrum, without spin–orbit coupling, though beyond about 20 eV a real band often breaks up into satellites. Levels that DFT puts deeper than 40 eV only keep DFT's energies, and are marked so. A level's make-up is Löwdin's, in the free atoms' orbitals.", "dipole_and_polarisability": "ωB97M-V without its VV10 term, in PySCF, with all electrons in x2c-TZVPPall and diffuse functions. The polarisability is the electronic part alone, from the dipole in small static fields."}, "checks_against_measurements": ["On 13 measured peak cross sections of main-group molecules (etchants, CO2 and halides of Si, Ga, Ge and Sn), BEB on Hartree–Fock's levels is off by a mean of 1.54 Å² (20.6%), and it misses the limits that were set beforehand (20% in values, 50% in their differences, and 85% of those with the right sign). Its mean signed error is -9.8%, and its largest is 3.71 Å². Its differences between related molecules are 38% off, and 10 of the 11 that are clearly not zero have the right sign. On those 13, BEB on G₀W₀'s levels is off by 22.7%, and misses the limits too. On 7 more (alcohols, oxides of nitrogen and C2H2), which are too few to judge, the two are off by 12.5% and 20.6%, or 16.1% and 19.5% with a rough value for SiMe4.", "The rates, and the cross sections away from the peak, aren't checked.", "On 240 measured photoelectron bands up to 20 eV, of 50 small closed-shell molecules with no metal (matched in order), G₀W₀ is off by a mean of 0.24 eV (1.6%) and at most 1.0 eV, which passes the limit of 3% that was set beforehand. On 58 measured first bands of closed shells, many with heavy atoms, G₀W₀ is off by a mean of 0.15 eV (1.3%) and at most 0.5 eV, which passes the limit of 3% that was set beforehand. Radicals' aren't checked.", "On 16 measured polarisabilities (of hydrides, halides, three metallocenes and OsO4), ωB97M-V is off by a mean of 0.31 Å³ (3.6%), which passes the limit of 6% that was set beforehand, as do its trends. It had no case like this one, so this counts as unchecked."], "vertical_ionisation_energy_eV": {"ωB97M-V": 8.75, "PBE0-D3(BJ)": 8.61, "r²SCAN-D4": 8.49, "B2GP-PLYP-D3(BJ)": 8.65, "CCSD(T)": 8.77}, "Hartree–Fock_orbitals_[binding_eV,kinetic_eV,electrons]": [[9.3, 31.1, 2, "moved to the ionisation energy"], [12.4, 50.5, 2], [12.7, 56.8, 2], [14.2, 39.2, 4], [15.6, 40.0, 2], [16.9, 40.9, 2], [17.0, 36.3, 2], [17.8, 41.4, 2], [18.3, 37.5, 2], [18.8, 43.1, 2], [22.9, 40.5, 2], [25.6, 41.5, 2], [27.0, 34.8, 2], [37.2, 70.9, 2], [38.7, 61.2, 2], [307.0, 436.0, 4], [560.4, 794.5, 4]], "BEB_cross_section_Å²": {"10 eV": 0.235, "12 eV": 0.609, "15 eV": 1.44, "20 eV": 3.52, "30 eV": 7.17, "50 eV": 10.5, "70 eV": 11.5, "100 eV": 11.4, "200 eV": 9.34, "500 eV": 5.61, "1000 eV": 3.43}, "its_peak": {"eV": 82, "Å²": 11.6}, "BEB_rate_coefficient_for_Maxwellian_electrons_m³_per_s": {"kT = 2 eV": {"value": 3.2e-16, "with_the_methods'_highest_and_lowest_ionisation_energies": [3.2e-16, 3.8e-16]}, "kT = 3 eV": {"value": 2.2e-15, "with_the_methods'_highest_and_lowest_ionisation_energies": [2.2e-15, 2.5e-15]}, "kT = 5 eV": {"value": 1.4e-14, "with_the_methods'_highest_and_lowest_ionisation_energies": [1.4e-14, 1.4e-14]}, "kT = 10 eV": {"value": 7.3e-14, "with_the_methods'_highest_and_lowest_ionisation_energies": [7.2e-14, 7.5e-14]}}, "on_G₀W₀'s_levels": {"G₀W₀_levels_[binding_eV,kinetic_eV,electrons,make-up]": [[8.8, 33.5, 2, "79% S 3p"], [11.3, 54.7, 2, "65% O 2p"], [11.3, 60.4, 2, "77% O 2p"], [13.2, 41.9, 4, "33% O 2p, 26% C 2p"], [14.6, 42.7, 2, "30% O 2p, 25% C 2p"], [15.7, 33.9, 2, "50% C 2p, 26% H 1s"], [15.7, 37.8, 2, "41% C 2p, 29% O 2p"], [16.3, 38.6, 2, "38% O 2p, 31% C 2p"], [16.6, 34.6, 2, "37% O 2p, 32% C 2p"], [17.4, 44.6, 2, "46% O 2p, 25% C 2p"], [20.5, 42.2, 2, "22% H 1s, 21% S 3s"], [23.0, 43.1, 2, "38% C 2s, 29% H 1s"], [24.0, 35.8, 2, "30% O 2p, 28% C 2s"], [31.7, 71.3, 2, "68% O 2s"], [32.9, 59.9, 2, "59% O 2s"], [280.9, 435.5, 4, "99% C 1s", "DFT's"], [523.9, 793.9, 4, "100% O 1s", "DFT's"]], "BEB_cross_section_Å²": {"10 eV": 0.2, "12 eV": 0.648, "15 eV": 1.74, "20 eV": 4.32, "30 eV": 8.42, "50 eV": 12.0, "70 eV": 13.0, "100 eV": 12.8, "200 eV": 10.4, "500 eV": 6.19, "1000 eV": 3.77}, "its_peak": {"eV": 79, "Å²": 13.0}, "BEB_rate_coefficient_for_Maxwellian_electrons_m³_per_s": {"kT = 2 eV": 3.5e-16, "kT = 3 eV": 2.6e-15, "kT = 5 eV": 1.6e-14, "kT = 10 eV": 8.5e-14}, "agreement": "Its first level, at 8.85 eV, is 1% above ωB97M-V's vertical ionisation energy. Its peak is 13% above that on Hartree–Fock's levels, and its rate at kT = 3 eV is 16% above theirs."}, "in_ωB97M-V": {"dipole_moment_D": 1.23, "mean_polarisability_Å³": 8.59}, "atoms_in_ωB97X-D3(BJ)_Å": "S 0.000 0.000 0.000; C -1.563 -1.818 -0.967; O -1.447 -0.748 -0.020; H -0.772 -2.555 -0.806; H -1.503 -1.430 -1.986; H -2.540 -2.272 -0.801; C -0.826 2.170 -1.136; O -0.059 0.972 -1.306; H -0.471 2.729 -0.266; H -1.885 1.929 -1.010; H -0.686 2.758 -2.044", "run_times": ["ωB97X-D3(BJ) relaxations of a neutral species, with its vibrations, and its single points in four functionals and with spin–orbit coupling, and its ions at that structure, its Hartree–Fock orbitals and its dipole in small fields, in PySCF (11 atoms): 485 s on 4 vCPUs (AMD EPYC).", "ωB97X-D3(BJ) single points of a neutral and its cation, with the neutral's Hartree–Fock orbitals and G0W0 levels, in PySCF (11 atoms): 59 s on 4 vCPUs (AMD EPYC)."]}